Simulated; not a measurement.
{"series": "Wet etching by HF, with 3 further water molecules: B–OSi(OH)₃, with OH or F on the centre", "what_changes": "the number of F groups on the centre", "about": "These values are gathered from the members' own records, and the series may have further members that aren't given here. A pair of members is compared in the methods that have both. The methods disagree on it if two put it in opposite orders, each by more than any stated margin, and it's otherwise too close to tell if one is within that margin. Signs are counted likewise. A percentage is null where the mean size is within the margin. Agreement between methods doesn't show that they're right.", "quantities": [{"quantity": "the free-energy barrier at 25 °C, in kJ/mol, as the largest rise from the separate reactants, their complex or an intermediate", "methods_and_checks": ["Each cluster is a free molecule, whose name gives the bond that breaks after a dash, or as atoms 1 and 2 of its SMILES, and one step's rate isn't a film's etch rate. The functionals' values are def2-TZVPD single points by PySCF 2.15.1, in SMD water unless another continuum is named, on B3LYP-D4's structures, which a learned potential proposed, and with B3LYP-D4's vibrations. Any CCSD(T) is Psi4 1.11's DLPNO, with MP2's correction to the basis limit and ωB97M-V's solvation. The separate reactants are the cluster alone, and the etchant with its waters, each at 1 mol/L but for water, which is pure. Every method's barrier is along the path whose top is the lowest found by ωB97M-V, though it may start from a minimum beside that path, and every method's highest free energy is on that same path, which needn't be the lowest by the other methods. These calculations missed their check against measurements. ωB97M-V's barriers are 13 kJ/mol (17%) off on average for molecules in water, and order 49 of 53 clearly different pairs rightly, but its differences are about as far off as the measured ones are large. Against films' etch rates it's 27 kJ/mol (30%) off for Si, Ge and their compounds, and 44 (54%) too low for metals' oxides. It orders only 24 of 35 clear pairs of films rightly, and wrongly makes nitride faster than silica in dilute HF, and Ge slower than Si in H₂O₂."], "members": [{"member": "B(OH)₂–OSi(OH)₃", "note": "Associative.", "ωB97M-V": 50.6, "PBE0-D3(BJ)": 47.3, "r²SCAN-D4": 41.0, "LC-ωPBE-D3(BJ)": 52.5, "CCSD(T)": 60.1, "ωB97M-V in C-PCM": 50.1}, {"member": "B(OH)F–OSi(OH)₃", "note": "Associative.", "ωB97M-V": 44.9, "PBE0-D3(BJ)": 50.6, "r²SCAN-D4": 46.7, "LC-ωPBE-D3(BJ)": 54.2, "CCSD(T)": 45.8, "ωB97M-V in C-PCM": 47.5}, {"member": "BF₂–OSi(OH)₃", "note": "Associative. Its record lists a doubt.", "ωB97M-V": 83.4, "PBE0-D3(BJ)": 89.6, "r²SCAN-D4": 89.2, "LC-ωPBE-D3(BJ)": 93.1, "CCSD(T)": 74.2, "ωB97M-V in C-PCM": 80.9}], "agreement": {"margin": 4.0, "all methods": {"on_each_member's_sign": {"agree": 3, "disagree": 0}, "on_each_pair's_order": {"agree": 2, "disagree": 1}}, "PBE0-D3(BJ) against ωB97M-V": {"on_each_member's_sign": {"agree": 3, "disagree": 0}, "on_each_pair's_order": {"agree": 2, "disagree": 0, "too_close_to_tell": 1}, "mean_difference": 2.87, "mean_absolute_difference_as_percent_of_the_mean_size": 8.5, "mean_absolute_difference_in_changes_between_members_as_percent_of_their_mean_size": 24.7}, "r²SCAN-D4 against ωB97M-V": {"on_each_member's_sign": {"agree": 3, "disagree": 0}, "on_each_pair's_order": {"agree": 2, "disagree": 1}, "mean_difference": -0.667, "mean_absolute_difference_as_percent_of_the_mean_size": 9.6, "mean_absolute_difference_in_changes_between_members_as_percent_of_their_mean_size": 40.0}, "LC-ωPBE-D3(BJ) against ωB97M-V": {"on_each_member's_sign": {"agree": 3, "disagree": 0}, "on_each_pair's_order": {"agree": 2, "disagree": 0, "too_close_to_tell": 1}, "mean_difference": 6.97, "mean_absolute_difference_as_percent_of_the_mean_size": 11.7, "mean_absolute_difference_in_changes_between_members_as_percent_of_their_mean_size": 20.3}, "CCSD(T) against ωB97M-V": {"on_each_member's_sign": {"agree": 3, "disagree": 0}, "on_each_pair's_order": {"agree": 3, "disagree": 0}, "mean_difference": 0.4, "mean_absolute_difference_as_percent_of_the_mean_size": 11.0, "mean_absolute_difference_in_changes_between_members_as_percent_of_their_mean_size": 48.6}, "ωB97M-V in C-PCM against ωB97M-V": {"on_each_member's_sign": {"agree": 3, "disagree": 0}, "on_each_pair's_order": {"agree": 2, "disagree": 0, "too_close_to_tell": 1}, "mean_difference": -0.133, "mean_absolute_difference_as_percent_of_the_mean_size": 3.1, "mean_absolute_difference_in_changes_between_members_as_percent_of_their_mean_size": 13.2}}}, {"quantity": "the path's highest free energy above the separate reactants at 25 °C, in kJ/mol", "methods_and_checks": ["Each cluster is a free molecule, whose name gives the bond that breaks after a dash, or as atoms 1 and 2 of its SMILES, and one step's rate isn't a film's etch rate. The functionals' values are def2-TZVPD single points by PySCF 2.15.1, in SMD water unless another continuum is named, on B3LYP-D4's structures, which a learned potential proposed, and with B3LYP-D4's vibrations. Any CCSD(T) is Psi4 1.11's DLPNO, with MP2's correction to the basis limit and ωB97M-V's solvation. The separate reactants are the cluster alone, and the etchant with its waters, each at 1 mol/L but for water, which is pure. Every method's barrier is along the path whose top is the lowest found by ωB97M-V, though it may start from a minimum beside that path, and every method's highest free energy is on that same path, which needn't be the lowest by the other methods. These calculations missed their check against measurements. ωB97M-V's barriers are 13 kJ/mol (17%) off on average for molecules in water, and order 49 of 53 clearly different pairs rightly, but its differences are about as far off as the measured ones are large. Against films' etch rates it's 27 kJ/mol (30%) off for Si, Ge and their compounds, and 44 (54%) too low for metals' oxides. It orders only 24 of 35 clear pairs of films rightly, and wrongly makes nitride faster than silica in dilute HF, and Ge slower than Si in H₂O₂."], "members": [{"member": "B(OH)₂–OSi(OH)₃", "ωB97M-V": 50.6, "PBE0-D3(BJ)": 47.3, "r²SCAN-D4": 41.0, "LC-ωPBE-D3(BJ)": 52.5, "CCSD(T)": 60.1, "ωB97M-V in C-PCM": 50.1}, {"member": "B(OH)F–OSi(OH)₃", "ωB97M-V": 32.9, "PBE0-D3(BJ)": 35.3, "r²SCAN-D4": 26.9, "LC-ωPBE-D3(BJ)": 36.5, "CCSD(T)": 43.1, "ωB97M-V in C-PCM": 47.5}, {"member": "BF₂–OSi(OH)₃", "ωB97M-V": 37.8, "PBE0-D3(BJ)": 42.1, "r²SCAN-D4": 37.4, "LC-ωPBE-D3(BJ)": 45.3, "CCSD(T)": 35.2, "ωB97M-V in C-PCM": 43.2}], "agreement": {"margin": 4.0, "all methods": {"on_each_member's_sign": {"agree": 3, "disagree": 0}, "on_each_pair's_order": {"agree": 0, "disagree": 1, "too_close_to_tell": 2}}, "PBE0-D3(BJ) against ωB97M-V": {"on_each_member's_sign": {"agree": 3, "disagree": 0}, "on_each_pair's_order": {"agree": 3, "disagree": 0}, "mean_difference": 1.13, "mean_absolute_difference_as_percent_of_the_mean_size": 8.2, "mean_absolute_difference_in_changes_between_members_as_percent_of_their_mean_size": 42.9}, "r²SCAN-D4 against ωB97M-V": {"on_each_member's_sign": {"agree": 3, "disagree": 0}, "on_each_pair's_order": {"agree": 2, "disagree": 0, "too_close_to_tell": 1}, "mean_difference": -5.33, "mean_absolute_difference_as_percent_of_the_mean_size": 13.2, "mean_absolute_difference_in_changes_between_members_as_percent_of_their_mean_size": 52.0}, "LC-ωPBE-D3(BJ) against ωB97M-V": {"on_each_member's_sign": {"agree": 3, "disagree": 0}, "on_each_pair's_order": {"agree": 3, "disagree": 0}, "mean_difference": 4.33, "mean_absolute_difference_as_percent_of_the_mean_size": 10.7, "mean_absolute_difference_in_changes_between_members_as_percent_of_their_mean_size": 31.6}, "CCSD(T) against ωB97M-V": {"on_each_member's_sign": {"agree": 3, "disagree": 0}, "on_each_pair's_order": {"agree": 2, "disagree": 1}, "mean_difference": 5.7, "mean_absolute_difference_as_percent_of_the_mean_size": 18.4, "mean_absolute_difference_in_changes_between_members_as_percent_of_their_mean_size": 72.3}, "ωB97M-V in C-PCM against ωB97M-V": {"on_each_member's_sign": {"agree": 3, "disagree": 0}, "on_each_pair's_order": {"agree": 1, "disagree": 1, "too_close_to_tell": 1}, "mean_difference": 6.5, "mean_absolute_difference_as_percent_of_the_mean_size": 16.9, "mean_absolute_difference_in_changes_between_members_as_percent_of_their_mean_size": 85.3}}}, {"quantity": "the free energy of the whole reaction with the neutral reagent, between separate molecules with no explicit water at 25 °C, in kJ/mol", "methods_and_checks": ["Each cluster is a free molecule, whose name gives the bond that breaks after a dash, or as atoms 1 and 2 of its SMILES, and one step's rate isn't a film's etch rate. The functionals' values are def2-TZVPD single points by PySCF 2.15.1, in SMD water unless another continuum is named, on B3LYP-D4's structures, which a learned potential proposed, and with B3LYP-D4's vibrations. Any CCSD(T) is Psi4 1.11's DLPNO, with MP2's correction to the basis limit and ωB97M-V's solvation. The separate reactants are the cluster alone, and the etchant with its waters, each at 1 mol/L but for water, which is pure.", "Against eight measured equilibria, ωB97M-V's net reactions are 28 kJ/mol (109%) too favourable for the four in which HF replaces a borate's OH, and 6 (47%) off on average for the rest.", "Against the NBS tables (Wagman et al., J. Phys. Chem. Ref. Data 11, Suppl. 2, 1982), ωB97M-V in SMD hydrates a lone HF 14 kJ/mol (43%) too weakly, and a water 4 kJ/mol (16%) too strongly, which by itself makes the side with HF too high."], "members": [{"member": "B(OH)₂–OSi(OH)₃", "ωB97M-V": -24.8, "PBE0-D3(BJ)": -24.6, "r²SCAN-D4": -27.4, "LC-ωPBE-D3(BJ)": -23.5, "CCSD(T)": -23.3, "ωB97M-V in C-PCM": -20.8}, {"member": "B(OH)F–OSi(OH)₃", "ωB97M-V": -17.8, "PBE0-D3(BJ)": -17.0, "r²SCAN-D4": -20.1, "LC-ωPBE-D3(BJ)": -16.6, "CCSD(T)": -16.7, "ωB97M-V in C-PCM": -11.1}, {"member": "BF₂–OSi(OH)₃", "ωB97M-V": -12.2, "PBE0-D3(BJ)": -12.0, "r²SCAN-D4": -15.0, "LC-ωPBE-D3(BJ)": -10.8, "CCSD(T)": -12.9, "ωB97M-V in C-PCM": -6.5}], "agreement": {"margin": 4.0, "all methods": {"on_each_member's_sign": {"agree": 3, "disagree": 0}, "on_each_pair's_order": {"agree": 2, "disagree": 0, "too_close_to_tell": 1}}, "PBE0-D3(BJ) against ωB97M-V": {"on_each_member's_sign": {"agree": 3, "disagree": 0}, "on_each_pair's_order": {"agree": 3, "disagree": 0}, "mean_difference": 0.4, "mean_absolute_difference_as_percent_of_the_mean_size": 2.2, "mean_absolute_difference_in_changes_between_members_as_percent_of_their_mean_size": 4.8}, "r²SCAN-D4 against ωB97M-V": {"on_each_member's_sign": {"agree": 3, "disagree": 0}, "on_each_pair's_order": {"agree": 3, "disagree": 0}, "mean_difference": -2.57, "mean_absolute_difference_as_percent_of_the_mean_size": 14.1, "mean_absolute_difference_in_changes_between_members_as_percent_of_their_mean_size": 4.0}, "LC-ωPBE-D3(BJ) against ωB97M-V": {"on_each_member's_sign": {"agree": 3, "disagree": 0}, "on_each_pair's_order": {"agree": 3, "disagree": 0}, "mean_difference": 1.3, "mean_absolute_difference_as_percent_of_the_mean_size": 7.1, "mean_absolute_difference_in_changes_between_members_as_percent_of_their_mean_size": 1.6}, "CCSD(T) against ωB97M-V": {"on_each_member's_sign": {"agree": 3, "disagree": 0}, "on_each_pair's_order": {"agree": 2, "disagree": 0, "too_close_to_tell": 1}, "mean_difference": 0.633, "mean_absolute_difference_as_percent_of_the_mean_size": 6.0, "mean_absolute_difference_in_changes_between_members_as_percent_of_their_mean_size": 17.5}, "ωB97M-V in C-PCM against ωB97M-V": {"on_each_member's_sign": {"agree": 3, "disagree": 0}, "on_each_pair's_order": {"agree": 3, "disagree": 0}, "mean_difference": 5.47, "mean_absolute_difference_as_percent_of_the_mean_size": 29.9, "mean_absolute_difference_in_changes_between_members_as_percent_of_their_mean_size": 21.4}}}]}